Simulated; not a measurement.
{"title": "SiHCl₃(g) → SiHCl₂* + Cl*, at the two atoms of one dimer (bare Ge and bare Ga) on otherwise H-covered Ge(001)-2×1", "sort": "dissociative adsorption", "process": "epitaxy on Ge from the vapour, or its doping, pretreatment or contamination", "equation": "SiHCl₃(g) → SiHCl₂* + Cl*", "surface": "H-covered Ge(001)-2×1: rows of dimers, eight to a cell. Each dangling bond bears H, except at the reacting site. The site is the two atoms of one dimer (Ge and Ga), which are bare. What it costs to uncover a site isn't counted. In the equation, * marks a group on the surface.", "molecules": ["trichlorosilane"], "series": [{"series": "dissociative adsorption, as the site's atoms change (reaction: SiHCl₃(g) → SiHCl₂* + Cl*; crystal: Ge; face: (001)-2×1; cover of the other sites: H; site: the two atoms of one dimer)", "what_changes": "the site's atoms", "here": "at the two atoms of one dimer (bare Ge and bare Ga)"}, {"series": "dissociative adsorption, as the reaction changes (crystal: Ge; face: (001)-2×1; cover of the other sites: H; at the two atoms of one dimer (bare Ge and bare Ga))", "what_changes": "the reaction", "here": "SiHCl₃(g) → SiHCl₂* + Cl*"}], "method": {"slab": "The slab has 7 atomic layers, and was built at the bulk's r²SCAN+rVV10 lattice constants. Its lowest two layers are held, as is the underside's ending of H. The top's reconstruction and cover were chosen, and weren't tested against others. For this record DFT relaxed all but the 64 held atoms of the slab's 158 (GaGe₁₁₁H₄₆), in a periodic cell of 16.00 by 16.00 Å at 90° (2.56 nm²) that is 27.5 Å high.", "dft": "Plane-wave PAW DFT in our DFT code, with a cutoff of 510 eV (around which the plane waves fade out), the single k-point (0.25, 0.25), Gaussian smearing of 0.02 eV and a dipole correction. Each gas is one molecule in a box, at the same cutoff. Structures were converged on r²SCAN+rVV10's own forces, to 0.03 eV/Å unless a doubt says otherwise, by our optimiser, in which a learned potential only chooses the next point. Each energy is then a single point with a search for lower electronic states, magnetic ones included. The values in HSE06-D3(BJ), rev-vdW-DF2 and RPBE are such single points on r²SCAN+rVV10's structures, and not those methods' own minima or saddles. RPBE has no dispersion term, so can put a state that dispersion binds, as it does a large adsorbed molecule, far too high.", "search": "Paths were searched with the potential PET-MAD (PET-MAD-S 1.6, learned from r²SCAN without spin), with D3(BJ) added. From 2 choices of reacting atoms it relaxed 112 poses with the bonds half made, tried to climb from 18 of them to saddles, and drove the bonds from 10 other starts, and found 7 paths, repeats included. The choices were of these sorts: SiHCl₂ goes to the Ge atom and Cl to the Ga atom; SiHCl₂ goes to the Ga atom and Cl to the Ge atom. One of the lowest paths was then tried in DFT. Each saddle has a negative curvature in DFT, and was followed down on both sides. A lower path, or another reaction altogether, may exist. Any barrier between the gas and the path's start wasn't searched for in DFT.", "clusters": "A value “on a cluster” is the slab's in HSE06-D3(BJ), plus the named method's less HSE06-D3(BJ)'s on H13Cl3GaGe8Si, which is cut from each structure around the reacting atoms, with H on its 12 cut bonds. A gas is its own cluster. Those runs are our DFT code's, all-electron and scalar-relativistic, with the functionals in x2c-TZVPPall with added diffuse functions, and with no counterpoise correction. Whatever the cluster leaves out, such as most of a molecule's binding by dispersion, stays the hybrid's. As a test of the cut, the change from r²SCAN+rVV10 to HSE06-D3(BJ) in the barrier differs by 0.05 eV between cluster and slab, or 8% of that value.", "zero_point_terms": "They are harmonic, from the vibrations of 11 atoms at and around the reacting bonds, with all the others held. Each is for r²SCAN+rVV10's own states, and needn't suit a method whose value is between others.", "warnings": "The optimiser's points go through the program's interface for dynamics, which can warn of a trajectory's energy whenever the search jumps to an unrelated structure. A real change of electronic state at a given structure shows against its single point, and is then listed as a doubt."}, "known_errors": ["This sort of step missed our check against measurements. Against 3 measured activation energies of hydrides' and HCl's sticking on Si(001) and Ge(001), with zero-point terms added and the lowest of our mechanisms for each, r²SCAN+rVV10 was off by 0.33 eV on average (98% of their mean size), and too low in each. On the same structures the error was 0.26 eV (77%) in HSE06-D3(BJ), 0.21 eV (62%) in rev-vdW-DF2, 0.19 eV (57%) in RPBE. An apparent activation energy of sticking is only a rough measure of the saddle's energy from the gas.", "In 94 random steps of this kind, a second search with two to four times the tries found a path more than 0.1 eV lower, or one with no barrier, in 6, where barriers averaged 1.0 eV. Six slower ones hadn't ended, and neither search can find a mechanism that wasn't among its routes.", "On our structures, mostly of non-metals, VASP's single points repeated 133 of r²SCAN+rVV10's barriers to 0.008 eV on average (1% of their mean size), and 159 reaction energies to 0.012 eV (1%). A finer k-mesh moved such values by under 0.01 eV on average (under 1%), and by 0.17 eV at most.", "Energies are electronic ones, extrapolated to no smearing, with no zero-point, thermal or entropy terms and no spin–orbit coupling. They hold for this slab and coverage, and the slab's size wasn't varied for this case."], "reacting_bonds": {"site_and_mechanism": "SiHCl₂ goes to the Ge atom and Cl to the Ga atom", "bonds_to_form": ["Si159–Ge11", "Cl160–Ga12"], "bonds_to_break": ["Si159–Cl160"]}, "outcome": "One saddle was found on the path.", "values": [{"quantity": "barrier", "definition": "The energy of the saddle less that of the adsorbed complex. The path itself starts 0.07 eV above the latter, and no barrier between those two was calculated.", "eV": {"r²SCAN+rVV10": 0.62, "HSE06-D3(BJ)": 0.68, "rev-vdW-DF2": 0.56, "RPBE": 0.44, "ωB97M-V on a cluster": 0.87}, "agreement": "The slab's 3 methods with dispersion span 0.12 eV, or 19% of r²SCAN+rVV10's value.", "zero_point_term_to_add_eV": {"r²SCAN+rVV10": -0.03}}, {"quantity": "saddle's energy from the gas", "definition": "The energy of the saddle less that of the reactants apart. It's negative where the saddle lies below the gas's level.", "eV": {"r²SCAN+rVV10": 0.13, "HSE06-D3(BJ)": -0.01, "rev-vdW-DF2": 0.15, "RPBE": 0.81, "ωB97M-V on a cluster": 0.21}, "agreement": "The slab's 3 methods with dispersion lie on both sides of zero, and span 0.16 eV, or 123% of r²SCAN+rVV10's value. RPBE, without dispersion, has the same sign as r²SCAN+rVV10.", "zero_point_term_to_add_eV": {"r²SCAN+rVV10": -0.01}}, {"quantity": "reverse barrier", "definition": "The energy of the saddle less that of the path's end.", "eV": {"r²SCAN+rVV10": 1.42, "HSE06-D3(BJ)": 1.42, "rev-vdW-DF2": 1.42, "RPBE": 1.34, "ωB97M-V on a cluster": null}, "agreement": "The slab's 3 methods with dispersion span 0.00 eV, or 0% of r²SCAN+rVV10's value.", "zero_point_term_to_add_eV": {"r²SCAN+rVV10": -0.01}}, {"quantity": "largest rise", "definition": "Each method's own largest rise from one state to a later one, between the reactants and the products, among the states that it calculated. In r²SCAN+rVV10 it's from the adsorbed complex to the saddle.", "eV": {"r²SCAN+rVV10": 0.62, "HSE06-D3(BJ)": 0.68, "rev-vdW-DF2": 0.56, "RPBE": 0.81, "ωB97M-V on a cluster": 0.87}, "agreement": "The slab's 3 methods with dispersion span 0.12 eV, or 19% of r²SCAN+rVV10's value.", "zero_point_term_to_add_eV": {"r²SCAN+rVV10": -0.03}}, {"quantity": "adsorption energy", "definition": "The energy of the adsorbed complex less that of the reactants apart. It's negative where the gas binds, before it reacts. Only places near the reacting sites were searched.", "eV": {"r²SCAN+rVV10": -0.5, "HSE06-D3(BJ)": -0.69, "rev-vdW-DF2": -0.42, "RPBE": 0.37, "ωB97M-V on a cluster": -0.65}, "agreement": "The slab's 3 methods with dispersion agree on the sign, and span 0.27 eV, or 54% of r²SCAN+rVV10's value. RPBE, without dispersion, has the opposite sign to r²SCAN+rVV10.", "zero_point_term_to_add_eV": {"r²SCAN+rVV10": 0.01}}, {"quantity": "reaction energy", "definition": "The energy of the path's end less that of the reactants apart. It's negative where the step releases energy. The product is the minimum in which this path ends, and may not be the lowest.", "eV": {"r²SCAN+rVV10": -1.29, "HSE06-D3(BJ)": -1.43, "rev-vdW-DF2": -1.27, "RPBE": -0.53, "ωB97M-V on a cluster": null}, "agreement": "The slab's 3 methods with dispersion agree on the sign, and span 0.16 eV, or 12% of r²SCAN+rVV10's value. RPBE, without dispersion, has the same sign as r²SCAN+rVV10.", "zero_point_term_to_add_eV": {"r²SCAN+rVV10": -0.01}}], "rate_constants": {"about": "log₁₀ of rates in s⁻¹ over one saddle at one site, by harmonic transition-state theory. Each takes its method's energies, and r²SCAN+rVV10's quantum vibrations of the atoms that the zero-point terms cover, with those under 50 cm⁻¹ raised to that. The spread is that of the methods with dispersion. It isn't the whole error, since tunnelling, other paths, anharmonic motion and the other atoms' entropy are left out. None is given where a barrier is too low for the theory, or from a molecule that the method binds by under 3kT. They haven't been checked against measurements, and aren't rates of growth or etching.", "tables": [{"of": "From the gas over the saddle. It's for a free site and an ideal gas at 1 Torr, and holds while adsorbed molecules mostly desorb again. None is given where they would mostly fill the site.", "rates": [{"celsius": 300, "log10_per_second": {"r²SCAN+rVV10": -0.6, "HSE06-D3(BJ)": 0.6, "rev-vdW-DF2": -0.7, "RPBE": -6.6, "ωB97M-V on a cluster": -1.3}, "spread_in_decades": 1.9}, {"celsius": 400, "log10_per_second": {"r²SCAN+rVV10": -0.3, "HSE06-D3(BJ)": 0.7, "rev-vdW-DF2": -0.4, "RPBE": -5.4, "ωB97M-V on a cluster": -0.9}, "spread_in_decades": 1.6}, {"celsius": 500, "log10_per_second": {"r²SCAN+rVV10": -0.1, "HSE06-D3(BJ)": 0.8, "rev-vdW-DF2": -0.2, "RPBE": -4.5, "ωB97M-V on a cluster": -0.6}, "spread_in_decades": 1.4}]}, {"of": "From the adsorbed complex over the saddle. The molecule can desorb instead, so this doesn't rank gases by how readily they react.", "rates": [{"celsius": 300, "log10_per_second": {"r²SCAN+rVV10": 6.8, "HSE06-D3(BJ)": 6.2, "rev-vdW-DF2": 7.3, "RPBE": null, "ωB97M-V on a cluster": 4.6}, "spread_in_decades": 2.7}, {"celsius": 400, "log10_per_second": {"r²SCAN+rVV10": 7.6, "HSE06-D3(BJ)": 7.1, "rev-vdW-DF2": 8.0, "RPBE": null, "ωB97M-V on a cluster": 5.8}, "spread_in_decades": 2.2}, {"celsius": 500, "log10_per_second": {"r²SCAN+rVV10": 8.2, "HSE06-D3(BJ)": 7.8, "rev-vdW-DF2": 8.5, "RPBE": null, "ωB97M-V on a cluster": 6.6}, "spread_in_decades": 1.9}]}, {"of": "Backwards from the path's end over the saddle.", "rates": [{"celsius": 300, "log10_per_second": {"r²SCAN+rVV10": -0.6, "HSE06-D3(BJ)": -0.6, "rev-vdW-DF2": -0.6, "RPBE": 0.1}, "spread_in_decades": 0.0}, {"celsius": 400, "log10_per_second": {"r²SCAN+rVV10": 1.2, "HSE06-D3(BJ)": 1.3, "rev-vdW-DF2": 1.3, "RPBE": 1.9}, "spread_in_decades": 0.1}, {"celsius": 500, "log10_per_second": {"r²SCAN+rVV10": 2.6, "HSE06-D3(BJ)": 2.6, "rev-vdW-DF2": 2.6, "RPBE": 3.2}, "spread_in_decades": 0.0}]}]}, "notes": ["HSE06-D3(BJ)'s values, and those on a cluster that build on them, are less sure, since the program warned of the path's end (gap may close).", "ωB97M-V on a cluster gave no energy for the path's end. A closed shell or a doublet on the cluster can't stand for the slab's spin."], "states": {"about": "All of these are r²SCAN+rVV10's, unless a key names another method. An atom's number is its place in the cell, and a bonded neighbour is any atom within about 1.3 times the sum of the covalent radii, which at a saddle can be a mere contact. Energies count from the surface before the step, with any arriving gas far away. An imaginary wavenumber is from DFT's curvature along a direction that the optimiser's model gave, so its size is a lower limit. Stiff vibrations are the harmonic ones above 1300 cm⁻¹, of the atoms around the reacting bonds alone. Bader's charges are left out where their basins were doubtful, and on a slab with covalent bonds between like atoms, where their signs can mislead. Löwdin's are on another scale, and are too positive by the electrons that their orbitals miss, as their mean shows. Atoms' moments are Hirshfeld's. A slab's gap and edges are those of the whole thin slab at its k-points, surface states and underside included, so they aren't the material's own. Those points omit Γ, so they can overstate even the slab's gap, and serve only to compare states. Where a molecule has no bound empty level, its LUMO is a state of its box. The dipole is the whole cell's, and is positive where its positive end is on top.", "in_order": [{"state": "the surface before the step", "is": "a minimum", "bonded_neighbours_Å": {"Ge11": "Ge27 2.45, Ge23 2.45, Ga12 2.48", "Ga12": "Ge28 2.41, Ge24 2.41, Ge11 2.48"}, "loewdin_charges_e": {"Ge11": -0.02, "Ga12": 0.13, "mean of all atoms": 0.03}, "moments_muB": {"cell": 1.0, "Ge11": 0.53}, "gap_eV": {"r²SCAN+rVV10": 0.83, "HSE06-D3(BJ)": 1.15}, "band_edges_from_the_vacuum_eV": {"r²SCAN+rVV10": {"highest_filled": -4.98, "lowest_empty": -4.15}, "HSE06-D3(BJ)": {"highest_filled": -5.12, "lowest_empty": -3.97}}, "dipole_e_Å": 0.23}, {"state": "the arriving gas", "is": "a molecule of SiHCl₃", "lengths_Å": {"Si159–Cl160": 2.03}, "stiff_vibrations_per_cm": [2303], "bonded_neighbours_Å": {"Si159": "H163 1.47, Cl162 2.03, Cl160 2.03, Cl161 2.03", "Cl160": "Si159 2.03"}, "loewdin_charges_e": {"Si159": 1.09, "Cl160": -0.22, "mean of all atoms": 0.07}, "homo_lumo_gap_eV": {"r²SCAN+rVV10": 7.45, "HSE06-D3(BJ)": 8.21}}, {"state": "the adsorbed complex", "is": "a minimum off the path, the lowest that was found with the gas whole, which may lie at another site", "energy_eV": -0.5, "lengths_Å": {"Si159–Cl160": 2.07, "Cl160–Ga12": 2.81, "Si159–Ga12": 3.58}, "stiff_vibrations_per_cm": [2290], "bonded_neighbours_Å": {"Ga12": "Ge24 2.42, Ge28 2.42, Ge11 2.48, Cl160 2.81", "Si159": "H163 1.47, Cl162 2.02, Cl161 2.02, Cl160 2.07", "Cl160": "Si159 2.07, Ga12 2.81"}, "loewdin_charges_e": {"Ga12": 0.06, "Si159": 1.05, "Cl160": -0.13, "mean of all atoms": 0.03}, "moments_muB": {"cell": 1.0, "Ge11": 0.53}, "gap_eV": {"r²SCAN+rVV10": 0.84, "HSE06-D3(BJ)": 1.17}, "dipole_e_Å": 0.31}, {"state": "the path's start", "is": "a minimum", "energy_eV": -0.42, "lengths_Å": {"Si159–Ge11": 3.89, "Cl160–Ga12": 2.83, "Si159–Cl160": 2.06}}, {"state": "the saddle", "is": "a saddle", "energy_eV": 0.13, "lengths_Å": {"Si159–Ge11": 2.68, "Cl160–Ga12": 2.45, "Si159–Cl160": 2.26}, "angles_deg": {"Cl160–Si159–Ge11": 87, "Si159–Cl160–Ga12": 98}, "imaginary_wavenumber_per_cm": 72, "stiff_vibrations_per_cm": [2224], "bonded_neighbours_Å": {"Ge11": "Ge23 2.43, Ge27 2.43, Ga12 2.52, Si159 2.68", "Ga12": "Ge24 2.41, Ge28 2.41, Ge11 2.52, Cl160 2.45", "Si159": "H163 1.48, Cl162 2.08, Cl161 2.11, Cl160 2.26, Ge11 2.68", "Cl160": "Si159 2.26, Ga12 2.45"}, "loewdin_charges_e": {"Ge11": 0.0, "Ga12": 0.11, "Si159": 0.9, "Cl160": -0.13, "mean of all atoms": 0.03}, "moments_muB": {"cell": 1.0, "Ge11": 0.27, "Si159": 0.13, "Cl161": 0.13, "Ga12": 0.12}, "gap_eV": {"r²SCAN+rVV10": 0.57, "HSE06-D3(BJ)": 0.88}, "dipole_e_Å": -0.13}, {"state": "the path's end", "is": "a minimum", "energy_eV": -1.29, "lengths_Å": {"Si159–Ge11": 2.37, "Cl160–Ga12": 2.18, "Si159–Cl160": 4.62}, "stiff_vibrations_per_cm": [2238], "bonded_neighbours_Å": {"Ge11": "Si159 2.37, Ge27 2.45, Ge23 2.45, Ga12 2.50", "Ga12": "Cl160 2.18, Ge11 2.50, Ge24 2.51, Ge28 2.54", "Si159": "H163 1.48, Cl161 2.07, Cl162 2.07, Ge11 2.37", "Cl160": "Ga12 2.18"}, "loewdin_charges_e": {"Ge11": -0.12, "Ga12": 0.2, "Si159": 0.82, "Cl160": -0.29, "mean of all atoms": 0.03}, "moments_muB": {"cell": 1.0, "Ge28": 0.12}, "gap_eV": {"r²SCAN+rVV10": 0.15, "HSE06-D3(BJ)": 0.34}, "dipole_e_Å": -0.26}]}, "structures": {"about": "Positions in Å of the reacting groups and the atoms that hold them, with the vacuum along +z. The slab is periodic in its plane, so two bonded atoms may be printed a cell apart. The minima and saddles are r²SCAN+rVV10's.", "the path's start": "Ge11 8.67 8.01 15.41; Ga12 11.15 8.01 15.09; Ge23 8.09 6.01 14.10; Ge24 11.94 5.94 14.12; Ge27 8.09 9.99 14.09; Ge28 11.94 10.06 14.11; Si159 10.53 7.99 18.82; Cl160 12.26 8.09 17.69; Cl161 9.72 6.15 18.59; Cl162 11.05 8.28 20.76; H163 9.62 9.04 18.37", "the saddle": "Ge11 8.77 8.01 15.25; Ga12 11.30 7.98 15.17; Ge23 8.09 5.99 14.07; Ge24 11.93 5.92 14.10; Ge27 8.07 10.02 14.08; Ge28 11.94 10.07 14.13; Si159 9.03 8.32 17.89; Cl160 11.21 7.83 17.61; Cl161 7.18 7.30 17.79; Cl162 9.27 8.13 19.95; H163 8.90 9.77 17.69", "the path's end": "Ge11 8.69 8.01 15.40; Ga12 11.19 8.00 15.47; Ge23 8.11 6.02 14.08; Ge24 11.90 6.04 14.08; Ge27 8.10 9.99 14.08; Ge28 11.90 9.99 14.07; Si159 7.40 8.00 17.39; Cl160 12.03 8.04 17.49; Cl161 6.19 9.67 17.44; Cl162 6.19 6.33 17.44; H163 8.16 8.00 18.67"}, "run_times": ["relaxations with the learned potential PET-MAD and D3(BJ) (158 atoms): 37 s on 8 vCPUs (Intel Xeon).", "search for the step's paths with the learned potential PET-MAD and D3(BJ) (163 atoms): 2,909 s on 16 vCPUs (Intel Xeon).", "r²SCAN+rVV10 relaxation in our DFT code, with the learned potential PET-MAD choosing the steps, 5 runs (158 to 163 atoms): 980 to 3,843 s each on 16 vCPUs (AMD EPYC, Intel Xeon).", "r²SCAN+rVV10 single point in our DFT code, with a search for lower electronic states, 8 runs (158 to 163 atoms): 372 to 809 s each on 16 vCPUs (AMD EPYC, Intel Xeon, Intel Xeon 6975P-C).", "r²SCAN+rVV10 relaxation of a molecule in our DFT code, with the learned potential PET-MAD choosing the steps (5 atoms): 15 s on 8 vCPUs (AMD EPYC).", "r²SCAN+rVV10 single point of a molecule in our DFT code, with a search for lower electronic states (5 atoms): 18 s on 8 vCPUs (AMD EPYC).", "r²SCAN+rVV10 search for saddles and their ends in our DFT code, with the learned potential PET-MAD choosing the steps (163 atoms): 4,848 s on 16 vCPUs (AMD EPYC).", "rev-vdW-DF2 single point of a molecule in our DFT code, with a search for lower electronic states (5 atoms): 12 s on 8 vCPUs (AMD EPYC).", "RPBE single point of a molecule in our DFT code, with a search for lower electronic states (5 atoms): 7 s on 8 vCPUs (AMD EPYC).", "HSE06-D3(BJ) single point of a molecule in our DFT code, with a search for lower electronic states (5 atoms): 16 s on 8 vCPUs (AMD EPYC).", "rev-vdW-DF2 single point in our DFT code, with a search for lower electronic states (158 atoms): 336 s on 16 vCPUs (AMD EPYC).", "RPBE single point in our DFT code, with a search for lower electronic states (158 atoms): 358 s on 16 vCPUs (AMD EPYC).", "HSE06-D3(BJ) single point in our DFT code, with a search for lower electronic states (158 atoms): 43 s on one H100.", "rev-vdW-DF2 single points on 3 structures in our DFT code, with a search for lower electronic states (163 atoms): 967 s on 16 vCPUs (AMD EPYC).", "RPBE single points on 3 structures in our DFT code, with a search for lower electronic states (163 atoms): 3,082 s on 16 vCPUs (AMD EPYC 9755).", "HSE06-D3(BJ) single points on 3 structures in our DFT code, with a search for lower electronic states (163 atoms): 167 s on one H100.", "r²SCAN+rVV10 force constants by finite differences in our DFT code, 4 runs (158 to 163 atoms): 4,774 to 8,856 s each on 16 vCPUs (AMD EPYC, Intel Xeon, Intel Xeon 6975P-C, Intel Xeon Platinum 8488C).", "r²SCAN+rVV10 force constants by finite differences in our DFT code (5 atoms): 65 s on 8 vCPUs (AMD EPYC).", "single points of a molecule or a capped cluster in HSE06-D3(BJ), ωB97M-V, r²SCAN+rVV10, in a triple-zeta basis, in our DFT code, 2 runs (5 to 21 atoms): 5 to 73 s each on 8 vCPUs (AMD EPYC).", "single points of a molecule or a capped cluster in HSE06-D3(BJ), ωB97M-V, r²SCAN+rVV10, in a triple-zeta basis, in our DFT code, 2 runs (26 atoms): 71 to 104 s each on 16 vCPUs (AMD EPYC, Intel Xeon)."]}